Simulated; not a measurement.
{"series": "Capture at the levels of Cd_Ga–v_N in wurtzite GaN", "what_changes": "the charge", "about": "These values are gathered from the members' own records, and the series may have further members that aren't given here. A pair of members is compared in the methods that have both. The methods disagree on it if two put it in opposite orders, each by more than any stated margin, and it's otherwise too close to tell if one is within that margin. Signs are counted likewise. A percentage is null where the mean size is within the margin. Agreement between methods doesn't show that they're right.", "quantities": [{"quantity": "the level above the valence band, in eV", "methods_and_checks": ["DFT, in supercells of 120 to 224 sites, with the screened hybrid HSE06, r²SCAN with 1/ε∞ of exact exchange (DD-r²SCAN), the middle-range hybrid HISS and plain r²SCAN. Each has its own band edges and its own curves, along the line between the two charges' minima. A small v is a vacancy. HSE06's levels passed their lab check, missing 55 measured ones, mostly in Si, Ge and GaN, by 0.13 eV on average (10% of the gap), while HISS's and r²SCAN's failed it. HSE06's differences within a host missed by 0.14 eV, nearly their own mean size, its only three in oxides were about 0.4 eV too shallow, and no gate oxide or silicon nitride was checked."], "members": [{"member": "(+2/+1)", "note": "+1 is never the stable charge.", "HSE06": 0.68, "DD-r²SCAN": 0.88, "r²SCAN": 0.06}, {"member": "(+1/0)", "note": "+1 is never the stable charge.", "HSE06": 0.6, "HISS": 1.03, "r²SCAN": 0.06}]}, {"quantity": "the mean of the two charges' relaxation energies, in eV", "methods_and_checks": ["DFT, in supercells of 120 to 224 sites, with the screened hybrid HSE06, r²SCAN with 1/ε∞ of exact exchange (DD-r²SCAN), the middle-range hybrid HISS and plain r²SCAN. Each has its own band edges and its own curves, along the line between the two charges' minima. A small v is a vacancy. These missed their lab check: 20 in HSE06, mostly in GaN, were too large by 0.17 eV on average (53% of their mean), as an offset and not a factor, though changes within a host were good to 28%."], "members": [{"member": "(+2/+1)", "note": "+1 is never the stable charge.", "HSE06": 0.86, "DD-r²SCAN": 0.87, "HISS": 0.94, "r²SCAN": 0.75}, {"member": "(+1/0)", "note": "+1 is never the stable charge. r²SCAN's rests on an extended curve.", "HSE06": 0.77, "DD-r²SCAN": 0.8, "HISS": 0.9, "r²SCAN": 0.62}], "agreement": {"margin": 0.03, "all methods": {"on_each_member's_sign": {"disagree": 0}, "on_each_pair's_order": {"disagree": 0}}, "DD-r²SCAN against HSE06": {"on_each_member's_sign": {"disagree": 0}, "on_each_pair's_order": {"disagree": 0}, "mean_difference": 0.02, "mean_absolute_difference_as_percent_of_the_mean_size": 2.5, "mean_absolute_difference_in_changes_between_members_as_percent_of_their_mean_size": 22.2}, "HISS against HSE06": {"on_each_member's_sign": {"disagree": 0}, "on_each_pair's_order": {"disagree": 0}, "mean_difference": 0.105, "mean_absolute_difference_as_percent_of_the_mean_size": 12.9, "mean_absolute_difference_in_changes_between_members_as_percent_of_their_mean_size": 55.6}, "r²SCAN against HSE06": {"on_each_member's_sign": {"disagree": 0}, "on_each_pair's_order": {"disagree": 0}, "mean_absolute_difference_as_percent_of_the_mean_size": 16.0, "mean_absolute_difference_in_changes_between_members_as_percent_of_their_mean_size": 44.4}}}, {"quantity": "the classical barrier to capturing an electron, in eV, where the level is in the gap and the curves give one under 2.5", "methods_and_checks": ["DFT, in supercells of 120 to 224 sites, with the screened hybrid HSE06, r²SCAN with 1/ε∞ of exact exchange (DD-r²SCAN), the middle-range hybrid HISS and plain r²SCAN. Each has its own band edges and its own curves, along the line between the two charges' minima. A small v is a vacancy. These missed their lab check: half of 16 in HSE06 were 0.12 to 2.3 eV where the measured activation energy is under 0.09, so a high one doesn't show that the real capture is slow."], "members": [{"member": "(+2/+1)", "note": "+1 is never the stable charge. DD-r²SCAN's and HISS's rest on an extended curve."}, {"member": "(+1/0)", "note": "+1 is never the stable charge."}]}, {"quantity": "the classical barrier to capturing a hole, in eV, where the level is in the gap and the curves give one under 2.5", "methods_and_checks": ["DFT, in supercells of 120 to 224 sites, with the screened hybrid HSE06, r²SCAN with 1/ε∞ of exact exchange (DD-r²SCAN), the middle-range hybrid HISS and plain r²SCAN. Each has its own band edges and its own curves, along the line between the two charges' minima. A small v is a vacancy. These missed their lab check: half of 16 in HSE06 were 0.12 to 2.3 eV where the measured activation energy is under 0.09, so a high one doesn't show that the real capture is slow."], "members": [{"member": "(+2/+1)", "note": "+1 is never the stable charge.", "HSE06": 0.01, "DD-r²SCAN": 0.0, "HISS": 0.02}, {"member": "(+1/0)", "note": "+1 is never the stable charge. DD-r²SCAN's and HISS's rest on an extended curve.", "HSE06": 0.0, "DD-r²SCAN": 0.01, "HISS": 0.01}]}]}